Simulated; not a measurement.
{"formula": "Cu2O(PO4)", "space_group": "Pnnm", "property": "Bader charges", "method": {"name": "r²SCAN, with Bader's analysis of the density", "program": "our DFT code", "known_error": "In our tests on over 100 crystals, our DFT code's and VASP's mean charges of an element differed by 0.01 e in the median, and by about 0.3 e at most, in perchlorates, where our DFT code's match a calculation with all the electrons."}, "notes": ["Sites are numbered by element in the order of the structure's list, and are given only where an element's atoms differ by 0.05 e or more.", "A Bader charge is not an oxidation state: in a salt it's usually smaller, and in an alloy it also counts how the atoms share the space.", "Our own script averages the atoms' charges, and gives any maximum of the density on a bond between two like atoms of a non-metal or metalloid to those atoms.", "The remaining notes are on the crystal's structure and ground state.", "r²SCAN can choose the wrong magnetic order, or give one to a crystal that really has none."], "caution": "The crystal's structure or ground state is in some doubt; see the notes after the results.", "values": {"mean_charges_e": {"Cu": 1.35, "P": 3.87, "O": -1.31}, "charges_of_unlike_sites_e": {"O1": -0.87, "O2": -1.36, "O3": -1.42, "O4": -1.46}, "mean_basin_volumes_Å3": {"Cu": 9.3, "P": 2.8, "O": 13.9}}, "structure": {"cell": {"a": 7.959, "b": 8.49, "c": 5.682}, "sites": [["Cu", "4e", 0, 0, 0.246], ["Cu", "4g", 0.3485, 0.1118, 0], ["P", "4g", 0.2732, 0.7482, 0], ["O", "4g", 0.1198, 0.0827, 0], ["O", "4g", 0.3705, 0.5852, 0], ["O", "4g", 0.4075, 0.8816, 0], ["O", "8h", 0.1686, 0.7578, 0.2226]], "relaxed_in": "r²SCAN", "starting_structure": "a calculated one from the Alexandria database"}, "ground_state": {"method": "r²SCAN", "program": "our DFT code", "energy_above_hull_meV_per_atom": 38, "magnetic_order": "antiferromagnetic"}, "notes_on_the_results": {"notes": ["The basins leave out 5% of the cell, where the density is under 0.001 electrons per bohr³.", "The remaining notes are on the crystal's structure and ground state.", "In its magnetic order, a distortion shifts atoms by up to 0.01 Å, which is averaged out in the structure that is given.", "Without a U, the gap in r²SCAN of a compound with moments on an open d shell can be several times too narrow."]}, "run_times": {"this_property": ["Our DFT code, r²SCAN single point with Bader charges (64 atoms, 64 k-points, spin-polarised): 9.2 min on 16 vCPUs (AMD EPYC)."]}}